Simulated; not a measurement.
{"formula": "Cu2HgGeTe3S", "space_group": "Cm", "property": "Seebeck coefficient against doping and temperature", "of": {"carriers": "electrons"}, "method": {"name": "Boltzmann equation at a constant relaxation time, on HSE06's bands with spin–orbit coupling, as our own script fitted them to its levels and r²SCAN's", "program": "The DFT code and BoltzTraP2 26.3.1", "known_error": "In our tests on five undoped semimetals at 300 K, it had the wrong sign in two, and missed the measured coefficients by 8 to 79 μV/K, while it gave another, Fe₂VAl, a false gap of about 1 eV. In later tests with the DFT code on ScAs and WSi₂, whose bands overlap by over 1 eV, it had the right signs, and missed their small coefficients by up to 7 μV/K. Our only test on a doped crystal whose bands overlap by over 0.1 eV in r²SCAN was Cu₃SbSe₄, which is really a semiconductor, and there it missed measured coefficients by up to 370 μV/K."}, "notes": ["BoltzTraP2 interpolated the bands from 546 k-points that symmetry leaves distinct, and misses further points near the edges by about 4 meV.", "The undoped values hang on the gap, and the coefficient above all on the assumption that electrons and holes have the same relaxation time. At 300 K they hold only for a perfect crystal, since a real one's defects can outnumber so few carriers.", "Each mass is that of one parabolic band with as many electrons and the same conductivity or Seebeck coefficient. Those are of the electrons alone, and count the undoped crystal's own among them.", "The values without an axis are for grains of all orientations side by side. In so low a symmetry the axes are the conductivity's principal ones, which are found anew at each doping and temperature.", "While one sign of carrier conducts, the coefficient depends on how the relaxation time changes with energy, and not on its length. The second set of values has scattering in proportion to the density of states, which in doped crystals missed measurements by more, nearly always falling short, and sometimes had the wrong sign.", "Doping only moves the Fermi level in the static crystal's bands, which is crude at 10²¹ per cm³. Phonon drag and polarons are left out, and whether the crystal can be so doped or so heated isn't calculated.", "The remaining notes are on the crystal's structure and ground state.", "r²SCAN+rVV10 puts Cu's and Ag's filled d levels too high, so such a compound's gap is typically 0.6 to 1.1 eV too narrow, and can close."], "caution": "Some of these results are doubtful; see the notes after them.", "values": {"net_doping_per_cm3": [1e+18, 1e+19, 1e+20, 1e+21], "seebeck_coefficient_microvolt_per_K": {"300 K": [-264, -109, -39, null], "600 K": [-242, -193, -81, null], "900 K": [-127, -215, -119, null]}, "seebeck_coefficient_with_scattering_by_density_of_states_microvolt_per_K": {"300 K": [-205, -58, -9, null], "600 K": [-243, -121, -21, null], "900 K": [-187, -155, -39, null]}, "seebeck_coefficient_by_axis_microvolt_per_K": {"best conducting": {"300 K": [-253, -112, -40, null], "600 K": [-240, -196, -80, null], "900 K": [-95, -220, -118, null]}, "second": {"300 K": [-270, -102, -38, null], "600 K": [-263, -185, -80, null], "900 K": [-157, -216, -120, null]}, "third": {"300 K": [-270, -114, -40, null], "600 K": [-221, -198, -82, null], "900 K": [-139, -206, -120, null]}}, "conductivity_over_relaxation_time_1e18_per_ohm_m_s": {"300 K": [0.16, 1.5, 12, null], "600 K": [0.23, 1.4, 12, null], "900 K": [0.78, 1.5, 11, null]}, "conductivity_over_relaxation_time_by_axis_1e18_per_ohm_m_s": {"best conducting": {"300 K": [0.19, 1.7, 15, null], "600 K": [0.26, 1.7, 14, null], "900 K": [0.93, 1.8, 13, null]}, "second": {"300 K": [0.18, 1.5, 11, null], "600 K": [0.23, 1.4, 11, null], "900 K": [0.73, 1.5, 11, null]}, "third": {"300 K": [0.12, 1.2, 10, null], "600 K": [0.19, 1.1, 10, null], "900 K": [0.67, 1.3, 9.5, null]}}, "undoped_seebeck_coefficient_microvolt_per_K": {"300 K": -133, "600 K": -108, "900 K": -98}, "undoped_seebeck_coefficient_with_scattering_by_density_of_states_microvolt_per_K": {"300 K": -355, "600 K": -235, "900 K": -186}, "undoped_seebeck_coefficient_by_axis_microvolt_per_K": {"best conducting": {"300 K": 86, "600 K": -17, "900 K": -52}, "second": {"300 K": -261, "600 K": -170, "900 K": -132}, "third": {"300 K": -328, "600 K": -174, "900 K": -126}}, "undoped_conductivity_over_relaxation_time_1e18_per_ohm_m_s": {"300 K": 0.0037, "600 K": 0.16, "900 K": 0.74}, "undoped_conductivity_over_relaxation_time_by_axis_1e18_per_ohm_m_s": {"best conducting": {"300 K": 0.0047, "600 K": 0.19, "900 K": 0.9}, "second": {"300 K": 0.0037, "600 K": 0.15, "900 K": 0.68}, "third": {"300 K": 0.0028, "600 K": 0.13, "900 K": 0.63}}, "undoped_carriers_of_each_sign_per_cm3": {"300 K": 1.4e+16, "600 K": 7.2e+17, "900 K": 3.9e+18}, "fermi_level_above_the_conduction_band_bottom_eV": {"300 K": [-0.01, 0.09, 0.33, null], "600 K": [-0.07, 0.06, 0.31, null], "900 K": [-0.07, 0.02, 0.29, null]}, "conductivity_mass_in_electron_masses": {"300 K": [0.17, 0.19, 0.23, null], "600 K": [0.19, 0.2, 0.24, null], "900 K": [0.21, 0.22, 0.25, null]}, "seebeck_mass_in_electron_masses": {"300 K": [0.16, 0.19, 0.28, null], "600 K": [0.2, 0.21, 0.3, null], "900 K": [0.24, 0.24, 0.32, null]}, "highest_power_factor_over_relaxation_time_1e10_W_per_m_K2_s": {"300 K": 2.4, "600 K": 8.8, "900 K": 18}, "doping_at_that_power_factor_per_cm3": {"300 K": 3e+20, "600 K": 3e+20, "900 K": 3e+20}, "seebeck_coefficient_at_that_power_factor_microvolt_per_K": {"300 K": -30, "600 K": -57, "900 K": -83}, "with_a_coefficient_of_at_least_100_microvolt_per_K": {"highest_power_factor_over_relaxation_time_1e10_W_per_m_K2_s": {"300 K": 1.8, "600 K": 7.2, "900 K": 17}, "doping_at_that_power_factor_per_cm3": {"300 K": 1e+19, "600 K": 6e+19, "900 K": 2e+20}, "seebeck_coefficient_at_that_power_factor_microvolt_per_K": {"300 K": -101, "600 K": -101, "900 K": -101}}, "gap_of_these_bands_eV": 0.27}, "structure": {"cell": {"a": 8.453, "b": 8.495, "c": 7.092, "beta": 125.67}, "sites": [["Cu", "4b", 0, 0.2237, 0], ["Hg", "2a", 0.4859, 0, 0.4676], ["Ge", "2a", 0.0084, 0, 0.462], ["Te", "2a", 0.6251, 0, 0.1884], ["Te", "4b", 0.1319, 0.2347, 0.7537], ["S", "2a", 0.0987, 0, 0.2137]], "relaxed_in": "r²SCAN+rVV10", "starting_structure": "a calculated one from the Open Quantum Materials Database"}, "ground_state": {"method": "r²SCAN+rVV10", "program": "dft", "energy_above_hull_meV_per_atom": 36, "magnetic_order": "none"}, "notes_on_the_results": {"notes": ["The bands are r²SCAN's, corrected by a fit to HSE06's own levels at 52 k-points. Near the edges the fit misses a point that is left out of it by about 17 meV, on average.", "The bands have a gap of 0.27 eV, against an overlap of 0.20 eV in r²SCAN with spin–orbit coupling. HSE06 was made self-consistent on a thin k-mesh, which can widen a narrow gap by about 0.05 eV.", "Within 0.3 eV of their bottom, the conduction bands have minima at the zone-boundary point k = (1, 0, −0.5) (one valley) and at a point near k = (0.03, 0, 0) (one valley, in one spin–orbit branch, 0.13 eV higher). Here k is in the reciprocal axes of the conventional cell. Near the valence band's top the fit misses one of HSE06's own levels by 52 meV. Valleys with a barrier of under 15 meV between them count as one. Where the coupling parts the spins, a valley that is named for a point may lie beside it.", "If the real crystal has a gap, even HSE06 may leave it too narrow or closed, since the structure was relaxed without one, which can move the bonds that set it.", "The undoped crystal's own electrons and holes change the coefficient by 10 μV/K or more up to 10¹⁸ per cm³ at 600 K and up to 10¹⁹ at 900 K, and the second set's often at heavier doping and lower temperature too. Those values hang on the gap, and on giving electrons and holes the same relaxation time.", "A null Seebeck coefficient at one doping is where the Fermi level would lie over 0.5 eV beyond the gap, which wasn't calculated.", "The highest power factor is sought among the dopings of 10¹⁷ to 10²¹ per cm³ that give the coefficient the carriers' own sign, and leave the Fermi level within 0.5 eV of the gap. At 300 and 600 K it is still rising at one of those limits. At 300, 600 and 900 K its coefficient is under 100 μV/K in size, so the carriers' own conduction of heat would leave a poor thermoelectric."]}, "run_times": {"this_property": ["r²SCAN single point, 2 runs (8 atoms): 11 s (48 k-points) and 28 s (420 k-points) on 4 vCPUs.", "r²SCAN single point with band energies, 3 runs (8 atoms, 245 k-points): from 20 s (bands at 15 k-points) to 2.5 min (bands at 294 k-points) on 4 vCPUs, summing to 3.5 min.", "r²SCAN+SOC single point with band energies, 12 runs (8 atoms, 245 k-points): from 32 s (bands at 6 k-points) to 62 s (bands at 88 k-points) on 16 vCPUs (AMD EPYC), summing to 10 min.", "Gaussian-process model of a hybrid's correction to the bands, 4 runs: 3 to 5 s each on 4 vCPUs (AMD EPYC), summing to 16 s.", "HSE06+SOC single point with band energies, 3 runs (8 atoms, 16 k-points, light settings): from 2.1 min (bands at 13 k-points) to 2.9 min (bands at 18 k-points) on 16 vCPUs (AMD EPYC), summing to 7.2 min.", "BoltzTraP2, band interpolation and Boltzmann transport (8 atoms, 8 bands, 546 irreducible k-points): 27 s on 4 vCPUs (AMD EPYC).", "BoltzTraP2, band interpolation and search for valleys (8 atoms, 8 bands, 546 irreducible k-points): 22 s on 4 vCPUs (AMD EPYC).", "Together these used 4.9 vCPU-hours."]}}